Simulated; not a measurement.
{"formula": "La2SnO2S3", "space_group": "Pnma", "property": "surface energy and band edges", "of": {"face": "(0 0 1)", "termination": "half a plane of La4S6, with Sn at 0.42 Å beneath it as cut"}, "method": {"name": "r²SCAN on a slab, with HSE06 for the band edges that are marked so", "program": "dft", "known_error": "In our tests on ten faces, ionisation energies were on average 0.4 eV off in HSE06 and 0.8 in r²SCAN, and up to 1.1 and 1.7 too low (MgO), and seven faces' affinities 0.3 and 0.4 eV off on average, and up to 0.9 and 1.2; the surface energy is untested."}, "notes": ["The cut leaves half of one plane on each side, and a face that ends in a whole plane can have very different values.", "The cut breaks 7.1 La–O (2.40 to 2.42 Å) and 7.1 La–S (3.18 Å) bonds per nm², for the two new faces together.", "The slab is bare and stoichiometric. A learned potential (PET-OMat) chose its cut and starting positions, from which r²SCAN relaxed it, with its middle held. A reconstruction may have been missed.", "The values leave out spin–orbit coupling.", "The remaining notes are on the crystal's structure and ground state.", "The gap in r²SCAN is typically 20 to 30% too narrow, by our tests."], "values": {"surface_energy_J_per_m2": 0.7, "ionisation_energy_eV": 4.98, "electron_affinity_eV": 2.84, "ionisation_energy_hse06_eV": 5.39, "electron_affinity_hse06_eV": 2.56, "gap_at_face_eV": 2.14, "tensile_surface_stress_averaged_over_directions_N_per_m": 0.0, "outer_atoms_move_out_from_slab_middle_A": {"S": {"least": 0.04, "greatest": 0.22}, "La": -0.38}}, "structure": {"cell": {"a": 5.895, "b": 19.171, "c": 5.882}, "sites": [["La", "8d", 0.2479, 0.063, 0.0019], ["Sn", "4c", 0.3462, 0.25, 0.4294], ["O", "8d", 0.0007, 0.0004, 0.7487], ["S", "4c", 0.2573, 0.25, 0.0186], ["S", "8d", 0.2437, 0.1339, 0.5128]], "relaxed_in": "r²SCAN", "starting_structure": "a calculated one from the Materials Project", "slab": {"atoms": 96, "thickness_A": 17.6, "surface_cell": {"a": 5.9, "b": 19.17, "gamma": 90.0}}}, "ground_state": {"method": "r²SCAN", "program": "dft", "energy_above_hull_meV_per_atom": 0, "magnetic_order": "none"}, "run_times": {"this_property": ["The learned potential PET-OMat, first guess at the structure, which DFT may not use (32 atoms): 10 s on 4 vCPUs (AMD EPYC).", "The learned potential PET-OMat, screening and relaxations of candidate slabs, 3 runs (at most 128 atoms): from 2.5 min (1 face) to 13 min (15 faces) on 16 vCPUs (AMD EPYC), summing to 18 min.", "r²SCAN relaxation in a fixed cell, 6 runs (cell with vacuum): from 17 s (64 atoms, 3 k-points, 5 steps) to 54 s (96 atoms, 3 k-points, 7 steps) on 16 vCPUs (AMD EPYC), summing to 3.6 min.", "r²SCAN single point, 9 runs: from 9 s (32 atoms, 40 k-points) to 64 s (64 atoms, 16 k-points, cell with vacuum) on 16 vCPUs (AMD EPYC), summing to 4.2 min.", "r²SCAN single point, 3 runs (32 atoms): from 30 s (20 k-points) to 45 s (32 k-points) on 4 vCPUs (AMD EPYC), summing to 1.8 min.", "r²SCAN single point with band energies, 3 runs (cell with vacuum): from 94 s (96 atoms, 4 k-points, bands at 13 k-points) to 2.1 min (96 atoms, 8 k-points, bands at 13 k-points) on 16 vCPUs (AMD EPYC), summing to 5.7 min.", "r²SCAN single point with band energies, 2 runs (32 atoms, bands at 1 k-point): 23 s (12 k-points) and 27 s (18 k-points) on 4 vCPUs (AMD EPYC).", "HSE06 single point with band energies (32 atoms, 18 k-points, bands at 2 k-points): 43 s on 32 vCPUs (AMD EPYC).", "HSE06 single point, 3 runs (cell with vacuum): from 52 s (32 atoms, 9 k-points) to 2.8 min (64 atoms, 3 k-points) on 16 vCPUs (AMD EPYC), summing to 5.5 min.", "Together these used 10 vCPU-hours.", "These runs were for 3 cuts of its faces together."]}}